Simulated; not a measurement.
{"formula": "Sr3Zn3In", "space_group": "Cmcm", "property": "surface energy and work function", "of": {"face": "(0 1 0)", "termination": "2 Sr, with Zn at 1.10 Å beneath it as cut"}, "method": {"name": "r²SCAN on a slab", "program": "dft", "known_error": "In our r²SCAN tests, work functions were 0.2 eV too low on average and up to 0.7 (37 faces of 16 crystals), and five elements' mean surface energies within 21% of measurement; compounds' are untested."}, "notes": ["The surface stress is rough: in our test on one face of a metal, it went from 0.8 to 1.9 N/m with the mesh and the thickness.", "The cut isn't flat, but goes round some atoms.", "The cut breaks 17.3 Sr–Sr (3.92 to 4.00 Å), 14.4 Sr–Zn (3.31 to 3.50 Å) and 11.5 Sr–In (3.76 Å) bonds per nm², for the two new faces together.", "The slab is bare and stoichiometric. A learned potential (PET-OMat) chose its cut and starting positions, from which r²SCAN relaxed it. A reconstruction may have been missed, and no other thickness was tried."], "values": {"surface_energy_J_per_m2": 0.59, "work_function_eV": 2.16, "tensile_surface_stress_averaged_over_directions_N_per_m": 0.8, "outer_atoms_move_out_from_slab_middle_A": {"Sr": -0.25}}, "structure": {"cell": {"a": 4.679, "b": 11.509, "c": 14.815}, "sites": [["Sr", "4c", 0, 0.0101, 0.25], ["Sr", "8f", 0, 0.2813, 0.6033], ["Zn", "4c", 0, 0.3142, 0.25], ["Zn", "8f", 0, 0.431, 0.0958], ["In", "4a", 0, 0, 0]], "relaxed_in": "r²SCAN", "starting_structure": "a calculated one from the Alexandria database", "slab": {"atoms": 28, "thickness_A": 11.5, "surface_cell": {"a": 4.68, "b": 14.82, "gamma": 90.0}}}, "ground_state": {"method": "r²SCAN", "program": "dft", "energy_above_hull_meV_per_atom": 16, "magnetic_order": "none"}, "run_times": {"this_property": ["The learned potential PET-OMat, first guess at the structure, which DFT may not use (14 atoms): 9 s on 4 vCPUs (AMD EPYC).", "The learned potential PET-OMat, screening and relaxations of candidate slabs, 3 runs (at most 112 atoms): from 41 s (1 face) to 8.1 min (14 faces) on 16 vCPUs, summing to 9.6 min.", "r²SCAN relaxation in a fixed cell, 4 runs (cell with vacuum): from 26 s (14 atoms, 64 k-points, 5 steps) to 72 s (70 atoms, 12 k-points, 7 steps) on 16 vCPUs, summing to 3.2 min.", "r²SCAN single point, 8 runs: from 15 s (14 atoms, 576 k-points) to 65 s (14 atoms, 560 k-points) on 16 vCPUs, summing to 5.7 min.", "Together these used 4.9 vCPU-hours.", "These runs were for 4 cuts of its faces together."]}}